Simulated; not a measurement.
{"formula": "In2VO5", "space_group": "Cmcm", "property": "relaxed structure and formation energy", "method": {"name": "r²SCAN+U (U = 1 eV on V)", "program": "dft", "known_error": "On oxides and halides with a U in our tests, it missed measured formation enthalpies by 0.03 eV per atom and volumes by 1% on average. Its competing phases and elements may have used any of our builds. Put on one zero, their energies agreed within 0.13 meV per atom in nine of ten, but about one magnetic run in fifty ended in another state."}, "notes": ["A learned potential took the relaxation's first steps, and DFT finished it. No distortion of lower symmetry was looked for, except any that an order of spins or orbitals brings, so the crystal may be unstable against one.", "The hull is built from a list of measured and predicted phases of these elements, in the same method. Most of those were relaxed by a learned potential and then loosely by DFT, which in a few left the potential's cell as it was.", "The energies of the metals with a U, and of O₂, F₂ and Cl₂, each have a shift that is fitted to measured formation enthalpies.", "A label such as O1 counts that element's sites, in the structure's order.", "The formation energy is relative to tetragonal In, V's fitted energy and O₂'s fitted energy.", "Its gap is called direct or indirect in the zone of the magnetic cell, which is twice as large as the crystal's primitive cell and folds its bands.", "In our tests on six oxides and oxyhalides of Ti or V with one d electron, the gap in r²SCAN with a U was 0.1 to 0.7 eV too narrow in three, but about 0.8 too wide in the three whose measured gaps are only 0.1 to 0.2 eV.", "r²SCAN+U can choose the wrong magnetic order, or give one to a crystal that really has none.", "A U can give moments to a compound with one d electron that really has none, as it does the metal SrVO₃, and VO₂, whose ions really pair."], "caution": "Some of these results are doubtful; see the notes after them.", "structure": {"cell": {"a": 3.791, "b": 10.731, "c": 10.344}, "sites": [["In", "8f", 0, 0.1393, 0.0665], ["V", "4c", 0, 0.8334, 0.25], ["O", "4c", 0, 0.2854, 0.25], ["O", "8f", 0, 0.0492, 0.6211], ["O", "8f", 0, 0.2926, 0.5933]], "relaxed_in": "r²SCAN+U (U = 1 eV on V)", "before_relaxation": {"source": "a calculated one from the Alexandria database", "space_group": "Cmcm", "cell": {"a": 3.833, "b": 10.891, "c": 10.527}, "sites": [["In", "8f", 0, 0.1386, 0.0654], ["V", "4c", 0, 0.8329, 0.25], ["O", "4c", 0, 0.2853, 0.25], ["O", "8f", 0, 0.049, 0.6204], ["O", "8f", 0, 0.2919, 0.5941]]}}, "values": {"formation_energy_eV_per_atom": -2.045, "energy_above_hull_meV_per_atom": 92, "band_gap_eV": 1.14, "gap_is_direct": false, "least_direct_gap_eV": 1.15, "density_g_per_cm3": 5.69, "volume_Å3_per_atom": 13.15, "magnetic_order": "antiferromagnetic", "kind_of_order_is_decided_in_this_method": true, "net_moment_μB_per_formula_unit": 0.0, "dimensions_of_bonding": 3, "is_polar": false, "nearest_neighbours_Å": {"V–O": 1.83, "In–O": 2.05}, "neighbours": {"In": "6 O at 2.05 to 2.46 Å", "V": "6 O (2 at 1.83, 2 at 1.96 and 2 at 2.11 Å) [VO₆ octahedron, uneven bonds, angles 80 to 100°]", "O1": "2 V at 1.96 Å (150° apart) and 2 In at 2.46 Å", "O2": "1 V at 1.83 Å and 2 In at 2.10 and 2.17 Å", "O3": "3 In (2 at 2.05 and 1 at 2.33 Å) and 1 V at 2.11 Å"}, "shortest_distances_of_other_pairs_Å": {"In–V": 3.29, "In–In": 3.29, "V–V": 3.79}, "lowest_mixture_of_other_formulas": [{"formula": "In2O3", "space_group": "Ia-3", "share_of_atoms": 0.536, "formation_energy_eV_per_atom": -1.94, "structure_is_from": "the Materials Project"}, {"formula": "V5O9", "space_group": "P-1", "share_of_atoms": 0.25, "formation_energy_eV_per_atom": -2.498}, {"formula": "InVO4", "space_group": "Cmcm", "share_of_atoms": 0.214, "formation_energy_eV_per_atom": -2.21, "structure_is_from": "the Materials Project"}], "energy_above_that_mixture_meV_per_atom": 92}, "measured": ["Measured on In2VO5 (Pnma): density 6.52 g/cm³ (single crystal, measured density).", "Measured on VIn2O5 (Pnma): volume 11.62 Å³/atom (diffraction)."], "notes_on_the_results": {"notes": ["Through its 6 O, In shares edges with 3 In and 3 V, and corners with 3 In (In–O–In 101 to 135°) and 1 V. Through its 6 O, V shares edges with 6 In, and corners with 2 In and 2 V (V–O–V 150°).", "Another structure of this formula, one from the Materials Project in space group Pna2_1, lies 92 meV per atom below the crystal. That structure has a formation energy of −2.137 eV per atom and 11.7 Å³ per atom, and is listed with 32 atoms in its primitive cell. On its own mesh of k-points, that structure's gap is 0.8 eV in r²SCAN+U (a full calculation may find another magnetic order, and a gap that differs by about 1 eV).", "Occupations of the d shells' natural orbitals, out of 1 for each spin, with U = 1 eV on V: V, majority 0.98, 0.34, 0.30, 0.23, 0.22 and minority 0.29 × 2, 0.18, 0.17, 0.10.", "The electrons with a U may settle in several states, and this is the lowest that a search found in this cell."]}, "run_times": {"relaxation_and_ground_state": ["The learned potential PET-OMat, first guess at the structure, which DFT may not use (16 atoms): 11 s on 4 vCPUs (AMD EPYC).", "r²SCAN+U single point, 8 runs: from 11 s (16 atoms, 80 k-points, light settings) to 23 s (16 atoms, 80 k-points, spin-polarised, light settings) on 4 vCPUs (AMD EPYC), summing to 2.4 min.", "r²SCAN+U single point, 10 runs (spin-polarised): from 9 s (32 atoms, 40 k-points, light settings) to 16 s (32 atoms, 90 k-points) on 16 vCPUs (AMD EPYC), summing to 2.1 min.", "r²SCAN+U search for the lowest filling of the orbitals, 2 runs (spin-polarised, light settings): 24 s (32 atoms, 6 k-points) and 65 s (16 atoms, 12 k-points) on 4 vCPUs (AMD EPYC).", "r²SCAN+U relaxation (16 atoms, 80 k-points, spin-polarised, 8 steps): 19 s on 16 vCPUs (AMD EPYC).", "r²SCAN+U single point with band energies, 2 runs (32 atoms, 90 k-points, spin-polarised): 22 s (bands at 22 k-points) and 39 s (bands at 63 k-points) on 16 vCPUs (AMD EPYC).", "Together these used 72 vCPU-minutes."]}}